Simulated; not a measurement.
{"formula": "Ag4In2Ga5", "space_group": "Immm", "property": "relaxed structure and formation energy", "method": {"name": "r²SCAN", "program": "dft", "known_error": "On alloys and other crystals with few anions or none in our tests, it missed measured formation enthalpies by 0.05 eV per atom and volumes by 1.5% on average. Its competing phases and elements may have used any of our builds. Put on one zero, their energies agreed within 0.13 meV per atom in nine of ten, but about one magnetic run in fifty ended in another state."}, "notes": ["A learned potential took the relaxation's first steps, and DFT finished it. No distortion of lower symmetry was looked for, except any that an order of spins or orbitals brings, so the crystal may be unstable against one.", "The hull is built from a list of measured and predicted phases of these elements, in the same method. Most of those were relaxed by a learned potential and then loosely by DFT, which in a few left the potential's cell as it was.", "In our tests the cohesive energies of 22 transition metals missed by 0.4 eV per atom on average, and a compound carries its elements' errors in proportion.", "The states at the Fermi level are averaged over about 0.1 eV.", "A label such as Ga1 counts that element's sites, in the structure's order.", "The formation energy is relative to fcc Ag, tetragonal In and α-Ga.", "Our list of phases has no other structure of this formula, so none was compared."], "caution": "Some of these results are doubtful; see the notes after them.", "structure": {"cell": {"a": 5.303, "b": 8.993, "c": 8.902}, "sites": [["Ag", "8l", 0, 0.304, 0.2739], ["In", "4i", 0, 0, 0.1748], ["Ga", "2b", 0, 0.5, 0.5], ["Ga", "8n", 0.2493, 0.3551, 0]], "relaxed_in": "r²SCAN", "before_relaxation": {"source": "a calculated one from the Alexandria database", "space_group": "Immm", "cell": {"a": 5.332, "b": 8.47, "c": 9.606}, "sites": [["Ag", "8l", 0, 0.3247, 0.2596], ["In", "4i", 0, 0, 0.1652], ["Ga", "2b", 0, 0.5, 0.5], ["Ga", "8n", 0.2531, 0.3398, 0]]}}, "values": {"formation_energy_eV_per_atom": 0.061, "energy_above_hull_meV_per_atom": 92, "cohesive_energy_eV_per_atom": 2.71, "band_gap_eV": 0.0, "states_at_fermi_level_per_eV_per_atom": 0.3, "unenhanced_sommerfeld_coefficient_mJ_per_K2_per_mol_of_atoms": 0.71, "density_g_per_cm3": 7.9, "volume_Å3_per_atom": 19.29, "magnetic_order": "none", "dimensions_of_bonding": 3, "is_polar": false, "nearest_neighbours_Å": {"Ga–Ga": 2.61, "Ag–Ga": 2.68, "Ag–In": 2.87}, "neighbours": {"Ag": "5 Ga (1 at 2.68, 2 at 2.80 and 2 at 2.81 Å), 2 Ag at 2.86 Å and 3 In (1 at 2.87 and 2 at 3.22 Å)", "In": "6 Ag (2 at 2.87 and 4 at 3.22 Å), 6 Ga (2 at 3.07 and 4 at 3.44 Å) and 1 In at 3.11 Å", "Ga1": "4 Ag at 2.68 Å and 4 In at 3.07 Å", "Ga2": "3 Ga (1 at 2.61, 1 at 2.64 and 1 at 2.66 Å), 4 Ag (2 at 2.80 and 2 at 2.81 Å) and 2 In at 3.44 Å"}, "lowest_mixture_of_other_formulas": [{"formula": "Ga", "share_of_atoms": 0.455}, {"formula": "Ag3In", "space_group": "Pmmn", "share_of_atoms": 0.436, "formation_energy_eV_per_atom": -0.054, "structure_is_by_analogy": true}, {"formula": "AgIn2", "space_group": "Fm-3m", "share_of_atoms": 0.109, "formation_energy_eV_per_atom": -0.066, "structure_is_by_analogy": true}], "energy_above_that_mixture_meV_per_atom": 92}, "notes_on_the_results": {"notes": ["In a separate calculation of its elastic constants at 0 K, a strain lowered the structure's energy, so it came out mechanically unstable. These values are for it undistorted.", "The AgIn₂ in the mixture lies 19 meV per atom below a measured form, which is in space group I4/mcm (COD 1509415).", "No lower state came from starting with parallel spins."]}, "run_times": {"relaxation_and_ground_state": ["The learned potential PET-MAD, first guess at the structure, which DFT may not use (11 atoms): 10 s on 4 vCPUs (AMD EPYC).", "r²SCAN single point, 4 runs (11 atoms): from 14 s (160 k-points, light settings) to 28 s (160 k-points, spin-polarised, light settings) on 4 vCPUs (Intel Xeon), summing to 89 s.", "r²SCAN single point (11 atoms, 500 k-points): 16 s on 16 vCPUs (Intel Xeon).", "r²SCAN relaxation, 2 runs (11 atoms, 180 k-points): 9 s (2 steps) and 28 s (14 steps) on 16 vCPUs (Intel Xeon).", "r²SCAN single point with band energies (11 atoms, 256 k-points, bands at 228 k-points): 19 s on 16 vCPUs (Intel Xeon).", "Together these used 26 vCPU-minutes."]}}